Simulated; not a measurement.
{"formula": "SnGeSe2", "space_group": "R3m", "property": "relaxed structure and formation energy", "method": {"name": "r²SCAN+rVV10", "program": "dft", "known_error": "On layered crystals in our tests, it missed measured formation enthalpies by 0.08 eV per atom and volumes by 1.9% on average. Its competing phases and elements may have used any of our builds. Put on one zero, their energies agreed within 0.13 meV per atom in nine of ten, but about one magnetic run in fifty ended in another state."}, "notes": ["A learned potential took the relaxation's first steps, and DFT finished it. No distortion of lower symmetry was looked for, except any that an order of spins or orbitals brings, so the crystal may be unstable against one.", "The hull is built from a list of measured and predicted phases of these elements, in the same method. Most of those were relaxed by a learned potential and then loosely by DFT, which in a few left the potential's cell as it was.", "A label such as Se1 counts that element's sites, in the structure's order.", "The formation energy is relative to grey Sn, diamond Ge and trigonal Se."], "caution": "Some of these results are doubtful; see the notes after them.", "values": {"formation_energy_eV_per_atom": -0.277, "energy_above_hull_meV_per_atom": 84, "cohesive_energy_eV_per_atom": 3.51, "band_gap_eV": 0.08, "gap_is_direct": false, "least_direct_gap_eV": 1.25, "density_g_per_cm3": 5.46, "volume_Å3_per_atom": 26.54, "magnetic_order": "none", "formation_energy_with_spin_orbit_eV_per_atom": -0.272, "band_gap_with_spin_orbit_eV": 0.0, "states_at_fermi_level_with_spin_orbit_per_eV_per_atom": 0.012, "dimensions_of_bonding": 2, "is_polar": true, "nearest_neighbours_Å": {"Ge–Se": 2.61, "Sn–Se": 2.76}, "neighbours": {"Sn": "3 Se at 2.76 Å [SnSe₃ trigonal pyramid]", "Ge": "6 Se (3 at 2.61 and 3 at 3.18 Å) [GeSe₃ trigonal pyramid]", "Se1": "3 Sn at 2.76 Å and 3 Ge at 3.18 Å", "Se2": "3 Ge at 2.61 Å"}, "shortest_distances_of_other_pairs_Å": {"Sn–Sn": 3.91, "Ge–Ge": 3.91}, "lowest_mixture_of_other_formulas": [{"formula": "GeSe", "space_group": "R-3m", "share_of_atoms": 0.5, "formation_energy_eV_per_atom": -0.242, "structure_is_from": "Alexandria"}, {"formula": "SnSe", "space_group": "Pnma", "share_of_atoms": 0.5, "formation_energy_eV_per_atom": -0.478, "structure_is_from": "the Materials Project"}], "energy_above_that_mixture_meV_per_atom": 84}, "structure": {"cell": {"a": 3.911, "c": 24.044}, "sites": [["Sn", "3a", 0, 0, 0], ["Ge", "3a", 0, 0, 0.1741], ["Se", "3a", 0, 0, 0.6009], ["Se", "3a", 0, 0, 0.786]], "relaxed_in": "r²SCAN+rVV10", "before_relaxation": {"source": "a calculated one from the Alexandria database", "space_group": "R3m", "cell": {"a": 3.999, "c": 23.5}, "sites": [["Sn", "3a", 0, 0, 0], ["Ge", "3a", 0, 0, 0.1729], ["Se", "3a", 0, 0, 0.5983], ["Se", "3a", 0, 0, 0.783]]}}, "notes_on_the_results": {"notes": ["The values with spin–orbit coupling rest on a further run, with no atom moved. All the others leave it out. The states at the Fermi level that it has with the coupling are averaged over about 0.1 eV, and the mesh of k-points doesn't resolve so few.", "With a gap as narrow as this crystal's, r²SCAN+rVV10 can put the wrong valley lowest, as it does in Ge.", "Through its 3 Se, Sn shares edges with 3 Ge, and corners with 6 Sn (Sn–Se–Sn 90°) and 3 Ge. Through its 6 Se, Ge shares edges with 3 Sn and 6 Ge, and corners with 3 Sn.", "The strongest bonds, judged by their lengths, form layers, and the shortest contact between those is Ge–Se at 3.18 Å.", "Another structure of this formula, one from the Materials Project in space group Pmc2_1, lies 62 meV per atom below the crystal. That structure has a formation energy of −0.339 eV per atom and 25.3 Å³ per atom, and is listed with 8 atoms in its primitive cell. On its own mesh of k-points, that structure's gap is 1.0 eV in r²SCAN+rVV10.", "The GeSe in the mixture lies 29 meV per atom below a measured form, which is in space group Pnma (COD 1528768).", "No moments survive from a start with parallel spins.", "The band gap is indirect, from a point near k = (0.04, 0.04, 0) to a point near k = (0.45, 0, 0.91). The least direct gap lies at a point near k = (0, 0.07, 0.07). Here k is in the reciprocal axes of the conventional cell.", "With spin–orbit coupling it has no gap, as the valence and conduction bands overlap by at least 0.03 eV.", "In r²SCAN+rVV10, a gap as narrow as this crystal's is often half the real one, or less."]}, "run_times": {"relaxation_and_ground_state": ["The learned potential PET-MAD, first guess at the structure, which DFT may not use (4 atoms): 9 s on 4 vCPUs (AMD EPYC).", "r²SCAN+rVV10 single point, 4 runs (4 atoms): from 8 s (121 k-points) to 12 s (121 k-points, spin-polarised, light settings) on 4 vCPUs (Intel Xeon), summing to 39 s.", "r²SCAN+rVV10 relaxation, 2 runs (4 atoms): 29 s (432 k-points, 3 steps) and 56 s (242 k-points, 10 steps) on 4 vCPUs (Intel Xeon).", "r²SCAN+rVV10 single point with band energies, 4 runs (4 atoms, 256 k-points): from 16 s (bands at 19 k-points) to 25 s (bands at 152 k-points) on 4 vCPUs (Intel Xeon), summing to 81 s.", "r²SCAN+rVV10+SOC single point with band energies (4 atoms, 121 k-points, bands at 13 k-points): 16 s on 4 vCPUs (Intel Xeon).", "r²SCAN+rVV10+SOC single point with density of states (4 atoms, 1,350 k-points): 39 s on 16 vCPUs (AMD EPYC).", "Together these used 26 vCPU-minutes."]}}